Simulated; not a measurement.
{"formula": "Sc2O3", "space_group": "C2/m", "property": "point defect", "of": {"defect": "Mg on Sc's site", "site": ["Sc", "4i", 0.4689, 0, 0.184]}, "method": {"name": "DD-RSH-CAM supercell at one k-point, with the atoms held where r²SCAN left them after a search in PBEsol, and corrected for its size", "program": "VASP 6.6.1, with our DFT code for the band gap and the permittivities, and pydefect 0.10.1 for the correction", "known_error": "Four deep acceptors' levels were 0.4 to 1.2 eV deeper than measured."}, "notes": ["This Mg has no valence electron left to give once the defect's charge is −1, so at +1 the further holes are on the host's atoms. Only the nearest neighbours are listed, so longer bonds may be left out.", "In our tests on nine oxides of Zn, Cd or main-group metals, DD-RSH-CAM's gap was always wider than the measured one, by 0.7 eV on average. So this gap may be too wide, and levels may lie nearer one edge or both than is given.", "The remaining notes are on the crystal's structure and ground state.", "The gap in r²SCAN is typically 20 to 30% too narrow, by our tests."], "caution": "Some of these results are doubtful; see the notes after them.", "structure": {"cell": {"a": 13.244, "b": 3.192, "c": 7.995, "beta": 100.61}, "sites": [["Sc", "4i", 0.1358, 0, 0.4867], ["Sc", "4i", 0.1917, 0, 0.1365], ["Sc", "4i", 0.4689, 0, 0.184], ["O", "2a", 0, 0, 0], ["O", "4i", 0.033, 0, 0.6586], ["O", "4i", 0.2907, 0, 0.3785], ["O", "4i", 0.3263, 0, 0.0349], ["O", "4i", 0.3741, 0, 0.7206]], "relaxed_in": "r²SCAN", "starting_structure": "a calculated one from the Open Quantum Materials Database"}, "values": {"host_band_gap_eV": 6.43, "stable_charges": [1, -1], "further_charges_may_be_stable": true, "transition_levels": [{"charges": "+1/-1", "above_valence_band_eV": 1.51, "below_conduction_band_eV": 4.91}]}, "ground_state": {"method": "r²SCAN", "program": "our DFT code", "energy_above_hull_meV_per_atom": 66, "magnetic_order": "none"}, "notes_on_the_results": {"notes": ["Charges from +1 to −1 were calculated, in a supercell of 75 atoms whose images lie 9.5 Å apart. There, at one mean-value k-point, away from Γ, VASP relaxed eleven defect structures with PBEsol, and then, with r²SCAN, the best at each charge that the defect held. A relaxation stops, often at its first step in the second functional, once it is predicted to gain under 4 meV more in the first or 8 meV in the second, and that gain is counted. One that runs out of steps may have up to 50 meV left. The size correction (after Kumagai and Oba) uses a static permittivity of 22 to 26 by axis. Of three sites it is on the one that is lowest at a charge of −1, by 0.12 and 0.24 eV in PBEsol. Its other charges were started only there, and on another site its levels may differ.", "VASP then ran DD-RSH-CAM on three of the defect's structures and on the perfect cell, with the atoms held. Those are the states that were stable in r²SCAN or might become so, and the hybrid hasn't tested any other charge. The valence-band top is the perfect cell's highest level, moved by r²SCAN's step from its k-point to the true top, and the gap of 6.4 eV is DD-RSH-CAM's by our DFT code. DD-RSH-CAM's share of exact exchange falls from 100% at short range to 22% at long range, which is the inverse of the crystal's electronic permittivity, and is half way between at 0.3 Å.", "As the Fermi level rises through the gap, the defect's charge goes from +1 to −1. (+1/−1) lies 1.51 eV above the valence-band top and 4.91 eV below the conduction-band bottom. It takes more than one electron at once, but there the charge 0 lies 0.04 eV higher, so near that a negative U isn't shown.", "Counting from the valence-band top, the study from r²SCAN's energies, in HSE06's gap of 5.2 eV, has (+1/0) unsettled at 0.31 eV; (0/−1) at 0.81 eV. That puts (0/−1) 4.42 eV below HSE06's conduction-band bottom. That study's energy at a charge of 0 isn't plain r²SCAN's, whose self-interaction tends to spread a carrier. The trapped hole's energy is taken from its orbital, as calculated in the same structure without that carrier.", "At a charge of −1, it has 6 O at 2.01 to 2.31 Å, where Sc had 6 O at 2.04 to 2.26 Å. At a charge of +1, it has 5 O at 1.90 to 2.06 Å, where Sc had 6 O at 2.04 to 2.26 Å (of which 1 O is now 2.50 Å away), and lies 0.3 Å off the site, and two O have formed a bond of 1.54 Å.", "At a charge of +1, DD-RSH-CAM leaves a force of 1.2 eV/Å, net of any in the perfect cell, on an atom, so that state might gain up to some tenths of an eV by relaxing. With self-interaction taken out, the study in r²SCAN traps a hole 0.81 eV from the valence-band top, at a charge of 0. Methods can differ by half an eV or more on such a carrier, even on one structure.", "The remaining notes are on the crystal's structure and ground state.", "The crystal lies 66 meV per atom above another structure of this formula, a measured one (COD 4501808) in space group Ia-3."]}, "run_times": {"this_property": ["Our DFT code, r²SCAN DFPT permittivity and Born charges with their ground state (15 atoms, 60 k-points, further k-points of its own for the field's response): 8 s on 16 vCPUs (AMD EPYC).", "Our DFT code, RPA@r²SCAN dielectric matrix at one q-point with its ground state (15 atoms, 3 k-points, 693 empty bands, 150 eV screening cutoff): 7 s on 16 vCPUs (AMD EPYC).", "Our DFT code, DD-RSH-CAM single point (15 atoms, 36 k-points): 35 s on 16 vCPUs (Intel Xeon).", "Our DFT code, DD-RSH-CAM's screened stand-in single point with band energies (15 atoms, 36 k-points, bands at 4 k-points): 47 s on 16 vCPUs (Intel Xeon).", "Our DFT code, r²SCAN single point (15 atoms, 60 k-points): 5 s on 4 vCPUs (Intel Xeon 6975P-C).", "Our DFT code, HSE06 single point with band energies (15 atoms, 36 k-points, bands at 4 k-points): 59 s on 16 vCPUs (AMD EPYC).", "Our DFT code, r²SCAN single point with band energies (15 atoms, 144 k-points, bands at 4 k-points): 13 s on 4 vCPUs (Intel Xeon 6975P-C).", "Our DFT code, r²SCAN DFPT Γ-point phonons, permittivity and Born charges with their ground state (15 atoms, 60 k-points, further k-points of its own for the field's response): 23 s on 16 vCPUs (AMD EPYC).", "pydefect, finite-size charge corrections, 21 runs: 2 to 3 s each on 4 vCPUs, summing to 47 s.", "Its runs, timed or not, include those on the perfect crystal, and the semilocal search for the defect's structures."]}}